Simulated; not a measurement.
{"material": "Ru on AlGaSb₂(001)", "family": "semiconductors under one contact", "design": {"semiconductor": "AlGaSb2", "face": "(001)", "contact": "Ru"}, "name": "Ru on AlGaSb₂(001)", "semiconductor": "AlGaSb2", "semiconductor_face": "(001)", "contact": "Ru", "contact_structure": "hcp", "contact_space_group": "P6_3/mmc", "spin": "none, so any magnetic order is left out", "terminating_element": null, "segregated_element": null, "method": "Periodic cells of alternating semiconductor and contact, each with two interfaces and its own orientation of the contact, which takes the strain. The learned potential PET-MAD chose each cell's endings and arrangement. Our DFT code then relaxed all but the semiconductor's middle in r²SCAN (PAW, 480 eV). A barrier joins r²SCAN's Fermi level to the bulk's HSE06 band edges through the electrostatic potential in that middle, with spin–orbit coupling in the valence edge. It and the interface energy are means of the cell's two interfaces. The interface energy is against the bulk semiconductor and the strained contact, whose strain energy is the learned potential's, at the chemical potentials given, which are in the middle of any range that is left free, and against the pure element for any added atoms. That with no reservoir has each cell at the potentials that favour it least, of those that the two crystals allow with the difference between the two mixed elements held as given. A relaxation has settled once its forces are under 0.12 eV/Å and the next step promises under 0.03 eV, or once they are under 0.35 eV/Å and two steps have gained under 0.03 eV.", "check_against_measurements": {"summary": "The calculated electron barriers were compared with 84 published values, for cleanly laid metals and a few silicides on 16 semiconductors, and their difference between two semiconductors under one contact was 0.42 eV off (root mean square), or 0.38 eV without two partly finished cases. Diamond, SiC, GaN and ZnO were then set aside, as their barriers had been 0.6 to 1.2 eV off in separate checks of changing the contact, and on the other eleven it was 0.30 eV off, against 0.58 eV for predicting none, with barriers that were 0.16 eV too low on average, and nearly 0.4 eV on ZnS, ZnTe and CdTe. The difference between two contacts on one III–V crystal was worse than predicting none, and so was that between two nitrides or other such compounds on Si or Ge. On Ge, counting a later comparison, six of the seven contacts that were calculated under 0.35 eV measure 0.49 to 0.60. The ordered alloys, InAs, GaSb, AlSb, AlP, BP, BAs, BeTe, CdSe, the polar faces of CdS, compound contacts on any of these but Si and Ge, hole barriers, interface energies and the effect of changing the face are unchecked.", "properties": {"electron barrier": {"bar": "missed, with an error in a change of 0.42 eV, against a bar of 0.40 and 1.50 for predicting no change, once two partly finished cases are counted", "least_change_taken_as_resolved": "0.45 eV"}}, "failed": {"a barrier's change between two contacts on one III–V crystal": "an error in a change of 0.22 eV, against a bar of 0.40 and 0.17 for predicting no change", "a barrier's change between two nitrides or other such compounds on Si or Ge": "an error in a change of 0.36 eV, against a bar of 0.40 and 0.26 for predicting no change"}}, "notes": ["every interface is clean and at 0 K; the search lets the outer 3 to 4 Å of each crystal mix, which for a reactive metal can take up most or all of the contact, as that may be only 11 Å thick", "the search is short and can miss the lowest arrangement, and the barriers have no image lowering or band bending", "the k-mesh is shifted to leave out the zone's centre, so states at a band's very edge aren't sampled; a negative barrier means that the Fermi level lies in the band, and its size is rough", "VASP supplied the band edges' small steps from the k-mesh to the true extrema, and the spin–orbit shift", "the two mixed elements' chemical potentials differ as the energies of formation of AlSb and GaSb do, or as nearly as the contact allows", "AlGaSb₂ is an ordered crystal, which stands for the alloy with equal parts", "a parent compound's calculated gap is 0.2 to 0.4 eV too narrow, so this crystal's is probably narrower than the real alloy's"], "caution": "Some of these results are doubtful; see the notes after them.", "electron_barrier_eV": 0.6, "hole_barrier_eV": 0.25, "hse06_band_gap_eV": 0.85, "interface_energy_J_per_m2": 1.09, "interface_energy_with_no_reservoir_J_per_m2": 1.15, "values_are": "means over the cells", "cells_without_a_result": 0, "barrier_standard_error_eV": 0.1, "barrier_standard_error_is": "from the 0.14 eV by which such a contact's cells usually scatter", "chemical_potentials_against_the_elements_eV": {"Al": -0.3, "Ga": -0.23, "Sb": -0.23, "Ru": 0.0}, "cells": [{"contact_face": "(0001)", "contact_strains_percent": [1.9, -1.9], "area_angstrom2": 95.0, "formula": "Al27Ga20Ru119Sb45", "electron_barrier_eV": 0.69, "hole_barrier_eV": 0.16, "interface_energy_J_per_m2": 1.07, "k_mesh": [4, 4, 1], "largest_force_eV_per_angstrom": 0.109, "relaxation_settled": true, "thickest_mixed_layer_angstrom": 0.1, "contact_atoms": 119, "contact_atoms_over_3.6_angstrom_from_the_semiconductors": 87, "structure_from_the_learned_potential": {"lattice_angstrom": [[4.358, 8.716, 0.0], [-8.716, 4.358, 0.0], [1.321, 3.646, 43.96]], "species": ["Ru", "Ru", "Ru", "Ru", "Ru", "Ru", "Ru", "Ru", "Ru", "Ru", "Ru", "Ru", "Ru", "Ru", "Ru", "Ru", "Ru", "Ru", "Ru", "Ru", "Ru", "Ru", "Ru", "Ru", "Ru", "Ru", "Al", "Ru", "Ru", "Ru", "Al", "Al", "Al", "Al", "Sb", "Sb", "Sb", "Sb", "Sb", "Al", "Sb", "Sb", "Sb", "Sb", "Sb", "Ga", "Ga", "Ga", "Ga", "Ga", "Sb", "Sb", "Sb", "Sb", "Sb", "Al", "Al", "Al", "Al", "Al", "Sb", "Sb", "Sb", "Sb", "Sb", "Ga", "Ga", "Ga", "Ga", "Ga", "Sb", "Sb", "Sb", "Sb", "Sb", "Al", "Al", "Al", "Al", "Al", "Sb", "Sb", "Sb", "Sb", "Sb", "Ga", "Ga", "Ga", "Ga", "Ga", "Sb", "Sb", "Sb", "Sb", "Sb", "Al", "Al", "Al", "Al", "Al", "Sb", "Sb", "Sb", "Sb", "Sb", "Ga", "Ga", "Ga", "Ga", "Ga", "Sb", "Sb", "Sb", "Sb", "Al", "Sb", "Al", "Al", "Al", "Al", "Al", "Ru", "Ru", "Ru", "Ru", "Ru", "Ru", "Ru", "Ru", "Ru", "Ru", "Ru", "Ru", "Ru", "Ru", "Ru", "Ru", "Ru", "Ru", "Ru", "Ru", "Ru", "Ru", "Ru", "Ru", "Ru", "Ru", "Ru", "Ru", "Ru", "Ru", "Ru", "Ru", "Ru", "Ru", "Ru", "Ru", "Ru", "Ru", "Ru", "Ru", "Ru", "Ru", "Ru", "Ru", "Ru", "Ru", "Ru", "Ru", "Ru", "Ru", "Ru", "Ru", "Ru", "Ru", "Ru", "Ru", "Ru", "Ru", "Ru", "Ru", "Ru", "Ru", "Ru", "Ru", "Ru", "Ru", "Ru", "Ru", "Ru", "Ru", "Ru", "Ru", "Ru", "Ru", "Ru", "Ru", "Ru", "Ru", "Ru", "Ru", "Ru", "Ru", "Ru", "Ru", "Ru", "Ru", "Ru", "Ru", "Ru", "Ru"], "cartesian_positions_angstrom": [[-0.816, 2.872, -16.071], [1.806, 3.744, -16.067], [0.333, 8.106, -16.067], [-7.523, 5.495, -16.041], [2.365, 6.357, -16.052], [-0.221, 5.49, -16.064], [-2.281, 7.239, -16.036], [-5.5, 3.75, -16.022], [-4.309, 9.001, -16.037], [-2.833, 4.644, -16.021], [-4.849, 6.361, -16.02], [2.966, 9.006, -16.0], [-3.45, 2.013, -16.014], [-1.69, 9.891, -15.984], [-3.714, 11.617, -15.94], [-1.238, 4.327, -13.985], [1.853, 7.813, -13.96], [-2.786, 8.753, -13.959], [-5.974, 5.239, -13.949], [-0.706, 6.975, -13.954], [-0.115, 9.576, -13.949], [-3.946, 3.49, -13.944], [-4.822, 10.445, -13.912], [-5.332, 7.846, -13.968], [-1.939, 1.784, -13.916], [1.302, 5.21, -13.909], [0.729, 2.612, -13.867], [-8.59, 4.41, -13.797], [-3.252, 6.088, -13.705], [-2.156, 11.326, -13.604], [-4.882, 6.315, -11.926], [0.71, 6.791, -11.893], [-0.308, 10.917, -11.84], [-3.457, 10.189, -11.764], [2.675, 9.018, -11.762], [-2.544, 4.193, -11.754], [-2.062, 7.597, -11.707], [-6.151, 8.908, -11.686], [-7.034, 4.371, -11.638], [-6.816, 6.715, -9.962], [-4.61, 10.915, -9.226], [-4.306, 6.474, -9.163], [-0.824, 10.82, -9.216], [0.934, 6.591, -9.192], [-0.566, 2.268, -9.197], [-4.382, 4.203, -7.739], [-4.358, 8.75, -7.672], [-0.001, 0.108, -7.689], [0.037, 4.422, -7.745], [0.04, 8.741, -7.799], [-6.537, 4.358, -6.152], [2.179, 4.358, -6.152], [2.179, 8.716, -6.152], [-2.179, 4.358, -6.152], [-2.179, 8.716, -6.152], [-2.179, 10.896, -4.608], [-6.537, 6.537, -4.608], [2.179, 6.537, -4.608], [-2.179, 2.179, -4.608], [-2.179, 6.537, -4.608], [-4.358, 2.179, -3.064], [-4.358, 6.537, -3.064], [-4.358, 10.896, -3.064], [0.0, 2.179, -3.064], [0.0, 6.537, -3.064], [-4.358, 4.358, -1.532], [-4.358, 8.716, -1.532], [0.0, 0.0, -1.532], [0.0, 4.358, -1.532], [0.0, 8.716, -1.532], [-6.537, 4.358, 0.0], [2.179, 4.358, 0.0], [2.179, 8.716, 0.0], [-2.179, 4.358, 0.0], [-2.179, 8.716, 0.0], [-2.179, 10.896, 1.544], [-6.537, 6.537, 1.544], [2.179, 6.537, 1.544], [-2.179, 2.179, 1.544], [-2.179, 6.537, 1.544], [-4.358, 2.179, 3.088], [-4.358, 6.537, 3.088], [-4.358, 10.896, 3.088], [0.0, 2.179, 3.088], [0.0, 6.537, 3.088], [-4.358, 4.358, 4.62], [-4.358, 8.716, 4.62], [0.0, 0.0, 4.62], [0.0, 4.358, 4.62], [0.0, 8.716, 4.62], [-6.537, 4.358, 6.152], [2.179, 4.358, 6.152], [2.179, 8.716, 6.152], [-2.179, 4.358, 6.152], [-2.179, 8.716, 6.152], [-2.185, 10.906, 7.664], [-6.539, 6.562, 7.67], [2.231, 6.555, 7.731], [-2.193, 2.176, 7.745], [-2.21, 6.487, 7.691], [-4.394, 6.508, 9.224], [-0.008, 6.465, 9.207], [0.039, 2.199, 9.252], [-4.277, 10.937, 9.282], [-0.071, 10.857, 9.285], [-1.074, 8.616, 10.407], [-3.619, 8.682, 10.654], [-5.127, 4.352, 10.709], [-7.953, 4.435, 10.735], [0.234, 4.328, 10.864], [2.234, 6.412, 12.82], [-2.492, 10.883, 12.913], [-3.431, 6.096, 12.914], [-1.46, 2.512, 12.917], [-6.396, 5.199, 12.976], [-0.144, 8.452, 13.005], [1.513, 3.489, 13.032], [-4.21, 3.258, 13.064], [4.037, 8.627, 13.066], [-0.698, 5.361, 13.075], [-4.419, 8.739, 13.092], [0.498, 6.567, 14.936], [-6.147, 9.135, 14.971], [-7.356, 3.908, 14.973], [-4.714, 4.82, 15.012], [-0.119, 3.866, 15.017], [-0.944, 10.869, 15.137], [-6.758, 6.513, 15.137], [3.127, 7.422, 15.16], [-3.557, 10.002, 15.178], [-2.727, 3.037, 15.191], [1.11, 9.179, 15.19], [-0.685, 1.284, 15.194], [-1.581, 8.271, 15.199], [-2.127, 5.655, 15.203], [-4.121, 7.382, 15.204], [0.013, 7.989, 17.203], [-5.803, 3.652, 17.208], [1.46, 3.656, 17.199], [-0.523, 5.388, 17.207], [2.021, 6.242, 17.212], [-7.82, 5.382, 17.23], [-4.046, 11.5, 17.248], [-4.667, 8.877, 17.252], [0.584, 10.618, 17.262], [-2.028, 9.751, 17.261], [-3.215, 4.516, 17.263], [2.627, 8.866, 17.268], [-5.243, 6.247, 17.259], [-2.606, 7.126, 17.288], [-1.159, 2.787, 17.277], [-6.196, 9.145, 19.376], [-6.77, 6.539, 19.377], [-7.338, 3.918, 19.377], [-3.572, 10.016, 19.384], [0.501, 6.534, 19.371], [-0.072, 3.921, 19.374], [-0.654, 1.304, 19.386], [3.109, 7.388, 19.376], [-1.523, 8.277, 19.39], [-2.099, 5.652, 19.382], [-2.7, 3.045, 19.394], [1.07, 9.139, 19.393], [-4.162, 7.402, 19.388], [-4.744, 4.782, 19.385], [-0.956, 10.899, 19.39], [1.462, 3.644, 21.519], [-7.832, 5.387, 21.518], [-4.055, 11.491, 21.516], [-4.645, 8.873, 21.523], [-0.569, 5.386, 21.516], [-1.15, 2.774, 21.521], [2.626, 8.872, 21.51], [2.04, 6.255, 21.518], [-2.608, 7.129, 21.515], [-3.188, 4.518, 21.52], [0.588, 10.616, 21.521], [0.009, 7.997, 21.521], [-5.225, 6.258, 21.52], [-5.806, 3.645, 21.525], [-2.026, 9.746, 21.518], [-6.184, 9.141, 23.658], [-6.763, 6.532, 23.657], [-7.344, 3.918, 23.666], [-3.566, 10.015, 23.654], [0.501, 6.527, 23.65], [-0.076, 3.916, 23.657], [-0.658, 1.301, 23.652], [3.118, 7.399, 23.642], [-1.537, 8.272, 23.651], [-2.116, 5.662, 23.659], [-2.694, 3.045, 23.653], [1.083, 9.143, 23.651], [-4.15, 7.401, 23.663], [-4.732, 4.791, 23.658], [-0.956, 10.891, 23.652], [1.458, 3.631, 25.808], [-7.824, 5.403, 25.798], [-4.052, 11.479, 25.787], [-4.636, 8.874, 25.801], [-0.579, 5.381, 25.782], [-1.146, 2.776, 25.79], [2.631, 8.868, 25.774], [2.048, 6.254, 25.797], [-2.607, 7.137, 25.805], [-3.195, 4.52, 25.781], [0.583, 10.614, 25.776], [0.006, 7.995, 25.777], [-5.233, 6.256, 25.808], [-5.791, 3.65, 25.798], [-2.016, 9.745, 25.788]]}, "structure_relaxed_in_r2scan": {"lattice_angstrom": [[4.358, 8.716, 0.0], [-8.716, 4.358, 0.0], [1.334, 3.63, 43.922]], "species": ["Ru", "Ru", "Ru", "Ru", "Ru", "Ru", "Ru", "Ru", "Ru", "Ru", "Ru", "Ru", "Ru", "Ru", "Ru", "Ru", "Ru", "Ru", "Ru", "Ru", "Ru", "Ru", "Ru", "Ru", "Ru", "Ru", "Al", "Ru", "Ru", "Ru", "Al", "Al", "Al", "Al", "Sb", "Sb", "Sb", "Sb", "Sb", "Al", "Sb", "Sb", "Sb", "Sb", "Sb", "Ga", "Ga", "Ga", "Ga", "Ga", "Sb", "Sb", "Sb", "Sb", "Sb", "Al", "Al", "Al", "Al", "Al", "Sb", "Sb", "Sb", "Sb", "Sb", "Ga", "Ga", "Ga", "Ga", "Ga", "Sb", "Sb", "Sb", "Sb", "Sb", "Al", "Al", "Al", "Al", "Al", "Sb", "Sb", "Sb", "Sb", "Sb", "Ga", "Ga", "Ga", "Ga", "Ga", "Sb", "Sb", "Sb", "Sb", "Sb", "Al", "Al", "Al", "Al", "Al", "Sb", "Sb", "Sb", "Sb", "Sb", "Ga", "Ga", "Ga", "Ga", "Ga", "Sb", "Sb", "Sb", "Sb", "Al", "Sb", "Al", "Al", "Al", "Al", "Al", "Ru", "Ru", "Ru", "Ru", "Ru", "Ru", "Ru", "Ru", "Ru", "Ru", "Ru", "Ru", "Ru", "Ru", "Ru", "Ru", "Ru", "Ru", "Ru", "Ru", "Ru", "Ru", "Ru", "Ru", "Ru", "Ru", "Ru", "Ru", "Ru", "Ru", "Ru", "Ru", "Ru", "Ru", "Ru", "Ru", "Ru", "Ru", "Ru", "Ru", "Ru", "Ru", "Ru", "Ru", "Ru", "Ru", "Ru", "Ru", "Ru", "Ru", "Ru", "Ru", "Ru", "Ru", "Ru", "Ru", "Ru", "Ru", "Ru", "Ru", "Ru", "Ru", "Ru", "Ru", "Ru", "Ru", "Ru", "Ru", "Ru", "Ru", "Ru", "Ru", "Ru", "Ru", "Ru", "Ru", "Ru", "Ru", "Ru", "Ru", "Ru", "Ru", "Ru", "Ru", "Ru", "Ru", "Ru", "Ru", "Ru", "Ru"], "cartesian_positions_angstrom": [[-0.828, 2.889, -16.055], [1.8, 3.753, -16.047], [0.32, 8.13, -16.033], [-7.529, 5.522, -16.026], [2.374, 6.385, -16.026], [-0.244, 5.512, -16.03], [-2.286, 7.265, -16.012], [-5.486, 3.79, -15.999], [-4.322, 9.018, -16.017], [-2.848, 4.653, -16.015], [-4.859, 6.382, -15.997], [2.956, 9.023, -15.987], [-3.462, 2.026, -15.993], [-1.696, 9.883, -15.973], [-3.758, 11.625, -15.939], [-1.274, 4.351, -13.978], [1.85, 7.849, -13.95], [-2.801, 8.76, -13.923], [-5.98, 5.251, -13.928], [-0.723, 6.982, -13.938], [-0.136, 9.594, -13.916], [-3.945, 3.496, -13.931], [-4.827, 10.461, -13.909], [-5.346, 7.856, -13.946], [-1.956, 1.784, -13.899], [1.284, 5.223, -13.924], [0.693, 2.623, -13.87], [-8.598, 4.401, -13.792], [-3.272, 6.111, -13.757], [-2.19, 11.349, -13.786], [-4.824, 6.31, -11.883], [0.735, 6.795, -11.898], [-0.296, 10.95, -11.83], [-3.528, 10.222, -11.778], [2.66, 9.044, -11.731], [-2.517, 4.19, -11.724], [-2.058, 7.588, -11.676], [-6.233, 8.848, -11.673], [-7.022, 4.382, -11.657], [-6.952, 6.733, -9.962], [-4.57, 10.915, -9.208], [-4.477, 6.469, -9.132], [-0.848, 10.807, -9.21], [0.944, 6.584, -9.192], [-0.678, 2.251, -9.162], [-4.39, 4.188, -7.727], [-4.36, 8.745, -7.665], [0.002, 0.116, -7.677], [0.046, 4.403, -7.736], [0.04, 8.729, -7.783], [-6.537, 4.358, -6.152], [2.179, 4.358, -6.152], [2.179, 8.716, -6.152], [-2.179, 4.358, -6.152], [-2.179, 8.716, -6.152], [-2.179, 10.896, -4.608], [-6.537, 6.537, -4.608], [2.179, 6.537, -4.608], [-2.179, 2.179, -4.608], [-2.179, 6.537, -4.608], [-4.358, 2.179, -3.064], [-4.358, 6.537, -3.064], [-4.358, 10.896, -3.064], [0.0, 2.179, -3.064], [0.0, 6.537, -3.064], [-4.358, 4.358, -1.532], [-4.358, 8.716, -1.532], [0.0, 0.0, -1.532], [0.0, 4.358, -1.532], [0.0, 8.716, -1.532], [-6.537, 4.358, 0.0], [2.179, 4.358, 0.0], [2.179, 8.716, 0.0], [-2.179, 4.358, 0.0], [-2.179, 8.716, 0.0], [-2.179, 10.896, 1.544], [-6.537, 6.537, 1.544], [2.179, 6.537, 1.544], [-2.179, 2.179, 1.544], [-2.179, 6.537, 1.544], [-4.358, 2.179, 3.088], [-4.358, 6.537, 3.088], [-4.358, 10.896, 3.088], [0.0, 2.179, 3.088], [0.0, 6.537, 3.088], [-4.358, 4.358, 4.62], [-4.358, 8.716, 4.62], [0.0, 0.0, 4.62], [0.0, 4.358, 4.62], [0.0, 8.716, 4.62], [-6.537, 4.358, 6.152], [2.179, 4.358, 6.152], [2.179, 8.716, 6.152], [-2.179, 4.358, 6.152], [-2.179, 8.716, 6.152], [-2.203, 10.904, 7.65], [-6.539, 6.559, 7.682], [2.209, 6.562, 7.718], [-2.207, 2.177, 7.741], [-2.215, 6.484, 7.698], [-4.4, 6.464, 9.264], [-0.012, 6.512, 9.218], [0.027, 2.218, 9.263], [-4.302, 10.939, 9.27], [-0.098, 10.832, 9.27], [-1.177, 8.629, 10.399], [-3.736, 8.684, 10.657], [-5.115, 4.269, 10.749], [-8.024, 4.433, 10.748], [0.229, 4.381, 10.847], [2.213, 6.426, 12.822], [-2.461, 10.871, 12.942], [-3.426, 6.106, 12.957], [-1.429, 2.529, 12.908], [-6.371, 5.166, 12.977], [-0.134, 8.462, 12.967], [1.494, 3.502, 13.025], [-4.194, 3.284, 13.089], [4.058, 8.622, 13.109], [-0.685, 5.366, 13.082], [-4.424, 8.755, 13.106], [0.523, 6.552, 15.024], [-6.147, 9.136, 15.006], [-7.331, 3.895, 15.067], [-4.695, 4.814, 15.107], [-0.098, 3.87, 15.07], [-0.932, 10.871, 15.167], [-6.751, 6.502, 15.136], [3.131, 7.412, 15.174], [-3.534, 10.0, 15.197], [-2.705, 3.039, 15.189], [1.098, 9.152, 15.197], [-0.658, 1.294, 15.201], [-1.529, 8.265, 15.187], [-2.112, 5.66, 15.223], [-4.112, 7.386, 15.223], [0.018, 7.997, 17.235], [-5.783, 3.642, 17.237], [1.474, 3.645, 17.215], [-0.525, 5.384, 17.234], [2.041, 6.248, 17.235], [-7.812, 5.39, 17.244], [-4.045, 11.492, 17.248], [-4.655, 8.878, 17.263], [0.611, 10.61, 17.271], [-2.011, 9.737, 17.271], [-3.186, 4.514, 17.271], [2.644, 8.867, 17.267], [-5.232, 6.257, 17.266], [-2.585, 7.13, 17.288], [-1.147, 2.777, 17.284], [-6.185, 9.145, 19.354], [-6.763, 6.534, 19.377], [-7.326, 3.921, 19.362], [-3.558, 10.017, 19.373], [0.516, 6.529, 19.366], [-0.064, 3.917, 19.363], [-0.644, 1.302, 19.376], [3.117, 7.389, 19.378], [-1.512, 8.275, 19.382], [-2.093, 5.655, 19.385], [-2.691, 3.042, 19.384], [1.086, 9.141, 19.39], [-4.142, 7.407, 19.374], [-4.731, 4.788, 19.373], [-0.941, 10.892, 19.373], [1.467, 3.652, 21.508], [-7.822, 5.393, 21.509], [-4.051, 11.495, 21.498], [-4.633, 8.88, 21.503], [-0.557, 5.39, 21.501], [-1.141, 2.782, 21.526], [2.631, 8.877, 21.504], [2.051, 6.265, 21.531], [-2.603, 7.135, 21.507], [-3.183, 4.524, 21.514], [0.598, 10.619, 21.523], [0.019, 8.006, 21.516], [-5.213, 6.266, 21.51], [-5.795, 3.647, 21.524], [-2.019, 9.754, 21.527], [-6.178, 9.143, 23.642], [-6.752, 6.535, 23.652], [-7.336, 3.917, 23.65], [-3.56, 10.015, 23.659], [0.506, 6.525, 23.648], [-0.073, 3.917, 23.654], [-0.655, 1.302, 23.649], [3.13, 7.403, 23.65], [-1.523, 8.276, 23.644], [-2.111, 5.66, 23.655], [-2.686, 3.045, 23.65], [1.086, 9.146, 23.666], [-4.145, 7.403, 23.659], [-4.725, 4.796, 23.648], [-0.945, 10.892, 23.646], [1.46, 3.639, 25.79], [-7.816, 5.394, 25.792], [-4.039, 11.484, 25.775], [-4.626, 8.881, 25.785], [-0.579, 5.382, 25.78], [-1.13, 2.784, 25.806], [2.626, 8.878, 25.78], [2.052, 6.256, 25.795], [-2.6, 7.131, 25.798], [-3.191, 4.525, 25.785], [0.587, 10.618, 25.79], [0.017, 8.007, 25.771], [-5.223, 6.263, 25.825], [-5.794, 3.66, 25.795], [-2.022, 9.749, 25.803]]}}, {"contact_face": "(10-10)", "contact_strains_percent": [1.9, -3.0], "area_angstrom2": 114.0, "formula": "Al31Ga26Ru108Sb52", "electron_barrier_eV": 0.51, "hole_barrier_eV": 0.34, "interface_energy_J_per_m2": 1.11, "rough_electron_barriers_at_the_semiconductors_upper_and_lower_faces_from_the_field_in_its_middle_eV": [0.6, 0.41], "k_mesh": [4, 2, 1], "largest_force_eV_per_angstrom": 0.106, "relaxation_settled": true, "thickest_mixed_layer_angstrom": 1.0, "contact_atoms": 108, "contact_atoms_over_3.6_angstrom_from_the_semiconductors": 61, "structure_from_the_learned_potential": {"lattice_angstrom": [[-8.716, 0.0, 0.0], [-4.358, -13.075, 0.0], [1.693, 6.133, 39.128]], "species": ["Ru", "Ru", "Ru", "Ru", "Ru", "Ru", "Ru", "Ru", "Ru", "Ru", "Ru", "Ru", "Ru", "Ru", "Ru", "Ru", "Ru", "Ru", "Ru", "Ru", "Ru", "Ru", "Ru", "Ru", "Ru", "Ru", "Ru", "Ru", "Ru", "Ru", "Ru", "Ru", "Ru", "Ru", "Ru", "Ru", "Ru", "Ru", "Ru", "Ru", "Al", "Al", "Al", "Sb", "Sb", "Sb", "Ga", "Al", "Sb", "Al", "Al", "Al", "Sb", "Sb", "Sb", "Sb", "Sb", "Sb", "Ga", "Ga", "Ga", "Ga", "Ga", "Ga", "Sb", "Sb", "Sb", "Sb", "Sb", "Sb", "Al", "Al", "Al", "Al", "Al", "Al", "Sb", "Sb", "Sb", "Sb", "Sb", "Sb", "Ga", "Ga", "Ga", "Ga", "Ga", "Ga", "Sb", "Sb", "Sb", "Sb", "Sb", "Sb", "Al", "Al", "Al", "Al", "Al", "Al", "Sb", "Sb", "Sb", "Sb", "Sb", "Sb", "Ga", "Ga", "Ga", "Ga", "Ga", "Ga", "Sb", "Sb", "Sb", "Sb", "Sb", "Sb", "Al", "Al", "Al", "Al", "Al", "Al", "Sb", "Sb", "Sb", "Sb", "Sb", "Sb", "Ga", "Ga", "Ga", "Ga", "Sb", "Ga", "Ga", "Sb", "Sb", "Sb", "Sb", "Sb", "Ru", "Ga", "Al", "Al", "Al", "Ru", "Ru", "Ru", "Ru", "Ru", "Ru", "Ru", "Al", "Al", "Al", "Ru", "Ru", "Ru", "Ru", "Ru", "Ru", "Ru", "Ru", "Ru", "Ru", "Ru", "Ru", "Ru", "Ru", "Ru", "Ru", "Ru", "Ru", "Ru", "Ru", "Ru", "Ru", "Ru", "Ru", "Ru", "Ru", "Ru", "Ru", "Ru", "Ru", "Ru", "Ru", "Ru", "Ru", "Ru", "Ru", "Ru", "Ru", "Ru", "Ru", "Ru", "Ru", "Ru", "Ru", "Ru", "Ru", "Ru", "Ru", "Ru", "Ru", "Ru", "Ru", "Ru", "Ru", "Ru", "Ru", "Ru", "Ru", "Ru", "Ru"], "cartesian_positions_angstrom": [[-6.644, -3.283, -16.5], [-5.763, -5.925, -16.493], [-2.735, -1.95, -16.456], [-7.521, -0.679, -16.449], [-9.717, -7.189, -16.439], [-1.857, -4.613, -16.452], [-8.82, -9.842, -16.42], [-4.901, -8.51, -16.417], [-4.03, -11.142, -16.399], [-7.961, -12.434, -16.382], [-4.244, -3.953, -15.757], [-8.17, -5.232, -15.739], [-9.061, -2.65, -15.72], [-7.293, -7.852, -15.705], [-5.121, -1.332, -15.678], [-11.223, -9.173, -15.666], [-5.576, -13.096, -15.651], [-6.425, -10.465, -15.652], [-10.347, -11.807, -15.634], [-3.388, -6.553, -15.643], [-6.185, -4.632, -14.286], [-9.19, -8.485, -14.213], [-7.087, -2.012, -14.218], [-2.335, -3.286, -14.208], [-12.329, -12.485, -14.115], [-10.109, -5.87, -14.133], [-5.354, -7.221, -14.107], [-8.355, -11.11, -14.074], [-4.512, -9.793, -14.072], [-3.218, -0.689, -14.068], [-0.788, -1.347, -13.38], [-8.58, -3.924, -13.369], [-4.759, -2.705, -13.342], [-10.762, -10.497, -13.329], [-7.724, -6.489, -13.349], [-2.852, -7.845, -13.258], [-3.795, -5.275, -13.269], [-6.037, -11.797, -13.221], [-5.618, -0.062, -13.18], [-6.902, -9.052, -12.829], [-3.976, -11.163, -11.933], [-7.518, -1.178, -11.867], [-4.71, -8.407, -11.82], [-6.447, -4.362, -11.73], [-9.496, -8.877, -11.675], [-1.952, -3.878, -11.694], [-4.433, -1.274, -11.379], [-10.095, -11.694, -11.224], [-1.898, -0.461, -11.197], [-2.572, -6.55, -11.174], [-6.955, -7.139, -11.034], [-6.584, -10.646, -10.95], [-4.614, -6.659, -9.386], [-8.991, -6.54, -9.352], [-4.302, -10.851, -9.288], [-7.899, -2.07, -9.264], [-8.601, -10.99, -9.135], [-4.99, -2.179, -8.973], [-8.755, -8.669, -7.72], [-8.673, -4.374, -7.791], [-4.338, -8.683, -7.703], [-4.393, -4.48, -7.719], [-4.359, -0.032, -7.589], [0.041, 0.02, -7.742], [-10.896, -8.716, -6.152], [-2.179, -4.358, -6.152], [-6.537, -8.716, -6.152], [-6.537, -4.358, -6.152], [-6.537, 0.0, -6.152], [-2.179, 0.0, -6.152], [-10.896, -10.896, -4.608], [-2.179, -6.537, -4.608], [-6.537, -10.896, -4.608], [-6.537, -6.537, -4.608], [-6.537, -2.179, -4.608], [-2.179, -2.179, -4.608], [-8.716, -10.896, -3.064], [-8.716, -6.537, -3.064], [-4.358, -10.896, -3.064], [-4.358, -6.537, -3.064], [-4.358, -2.179, -3.064], [-8.716, -2.179, -3.064], [-8.716, -8.716, -1.532], [-8.716, -4.358, -1.532], [-4.358, -8.716, -1.532], [-4.358, -4.358, -1.532], [-4.358, 0.0, -1.532], [0.0, 0.0, -1.532], [-10.896, -8.716, 0.0], [-2.179, -4.358, 0.0], [-6.537, -8.716, 0.0], [-6.537, -4.358, 0.0], [-6.537, 0.0, 0.0], [-2.179, 0.0, 0.0], [-10.896, -10.896, 1.544], [-2.179, -6.537, 1.544], [-6.537, -10.896, 1.544], [-6.537, -6.537, 1.544], [-6.537, -2.179, 1.544], [-2.179, -2.179, 1.544], [-8.716, -10.896, 3.088], [-8.716, -6.537, 3.088], [-4.358, -10.896, 3.088], [-4.358, -6.537, 3.088], [-4.358, -2.179, 3.088], [-8.716, -2.179, 3.088], [-8.716, -8.716, 4.62], [-8.716, -4.358, 4.62], [-4.358, -8.716, 4.62], [-4.358, -4.358, 4.62], [-4.358, 0.0, 4.62], [0.0, 0.0, 4.62], [-10.896, -8.716, 6.152], [-2.179, -4.358, 6.152], [-6.537, -8.716, 6.152], [-6.537, -4.358, 6.152], [-6.537, 0.0, 6.152], [-2.179, 0.0, 6.152], [-10.796, -10.88, 7.704], [-2.151, -6.531, 7.745], [-6.553, -10.914, 7.733], [-6.501, -6.556, 7.668], [-6.565, -2.147, 7.71], [-2.262, -2.203, 7.643], [-8.669, -10.505, 9.295], [-4.379, -6.365, 9.236], [-8.87, -2.116, 9.21], [-4.39, -2.281, 9.254], [-4.277, -11.132, 9.226], [-8.611, -6.54, 9.298], [-7.527, -4.258, 10.101], [-8.934, -12.929, 10.185], [-4.368, -8.767, 10.284], [-4.992, -4.335, 11.037], [-11.342, -12.729, 11.442], [-0.948, -1.241, 11.62], [-8.455, -7.758, 11.659], [-11.091, -8.29, 11.984], [-5.474, -9.043, 12.764], [-8.297, -12.618, 12.802], [-7.292, -3.697, 12.8], [-2.418, -5.163, 13.065], [-7.928, -1.182, 13.295], [-3.299, -2.341, 13.325], [-9.324, -10.045, 13.451], [-6.065, -6.343, 13.46], [-4.503, -11.694, 13.471], [-4.823, -4.221, 13.624], [-7.722, -8.163, 13.944], [-1.769, -0.514, 13.945], [-10.702, -12.178, 14.024], [-3.793, -7.151, 14.029], [-6.882, -10.856, 14.086], [-11.78, -9.663, 14.123], [-8.671, -5.864, 14.143], [-5.69, -1.752, 14.179], [-9.515, -2.92, 14.267], [-2.78, -3.702, 15.559], [-6.73, -4.979, 15.583], [-12.778, -12.92, 15.619], [-10.618, -6.305, 15.652], [-9.754, -8.902, 15.666], [-3.708, -1.085, 15.676], [-8.852, -11.524, 15.692], [-5.8, -7.627, 15.702], [-4.963, -10.236, 15.722], [-7.577, -2.377, 15.772], [-4.311, -5.652, 16.322], [-6.462, -12.226, 16.346], [-7.352, -9.547, 16.367], [-3.418, -8.288, 16.382], [-11.269, -10.917, 16.375], [-5.173, -3.1, 16.407], [-8.22, -6.999, 16.424], [-9.096, -4.361, 16.446], [-6.049, -0.373, 16.446], [-1.293, -1.693, 16.443], [-8.009, -1.082, 17.985], [-8.425, -12.836, 17.974], [-4.522, -11.537, 17.96], [-7.131, -3.714, 18.012], [-3.229, -2.389, 17.95], [-10.202, -7.605, 17.976], [-6.26, -6.283, 17.926], [-2.357, -5.007, 17.947], [-9.31, -10.222, 17.934], [-5.391, -8.927, 17.978], [-9.548, -3.053, 18.75], [-5.606, -1.743, 18.735], [-1.681, -0.432, 18.759], [-8.664, -5.655, 18.761], [-4.735, -4.348, 18.755], [-11.706, -9.58, 18.754], [-7.792, -8.248, 18.751], [-3.884, -6.941, 18.731], [-10.837, -12.2, 18.756], [-6.917, -10.88, 18.747], [-7.576, -2.396, 20.32], [-3.648, -1.094, 20.309], [-12.8, -12.849, 20.326], [-6.698, -5.009, 20.347], [-2.778, -3.696, 20.339], [-9.751, -8.912, 20.318], [-5.829, -7.59, 20.324], [-10.634, -6.295, 20.317], [-8.877, -11.542, 20.315], [-4.954, -10.227, 20.321], [-9.099, -4.355, 21.137], [-5.173, -3.045, 21.121], [-1.255, -1.729, 21.114], [-8.222, -6.959, 21.118], [-4.307, -5.641, 21.149], [-11.28, -10.884, 21.084], [-7.346, -9.568, 21.09], [-3.438, -8.26, 21.095], [-6.05, -0.438, 21.103], [-6.475, -12.201, 21.086]]}, "structure_relaxed_in_r2scan": {"lattice_angstrom": [[-8.716, 0.0, 0.0], [-4.358, -13.075, 0.0], [1.681, 6.134, 39.129]], "species": ["Ru", "Ru", "Ru", "Ru", "Ru", "Ru", "Ru", "Ru", "Ru", "Ru", "Ru", "Ru", "Ru", "Ru", "Ru", "Ru", "Ru", "Ru", "Ru", "Ru", "Ru", "Ru", "Ru", "Ru", "Ru", "Ru", "Ru", "Ru", "Ru", "Ru", "Ru", "Ru", "Ru", "Ru", "Ru", "Ru", "Ru", "Ru", "Ru", "Ru", "Al", "Al", "Al", "Sb", "Sb", "Sb", "Ga", "Al", "Sb", "Al", "Al", "Al", "Sb", "Sb", "Sb", "Sb", "Sb", "Sb", "Ga", "Ga", "Ga", "Ga", "Ga", "Ga", "Sb", "Sb", "Sb", "Sb", "Sb", "Sb", "Al", "Al", "Al", "Al", "Al", "Al", "Sb", "Sb", "Sb", "Sb", "Sb", "Sb", "Ga", "Ga", "Ga", "Ga", "Ga", "Ga", "Sb", "Sb", "Sb", "Sb", "Sb", "Sb", "Al", "Al", "Al", "Al", "Al", "Al", "Sb", "Sb", "Sb", "Sb", "Sb", "Sb", "Ga", "Ga", "Ga", "Ga", "Ga", "Ga", "Sb", "Sb", "Sb", "Sb", "Sb", "Sb", "Al", "Al", "Al", "Al", "Al", "Al", "Sb", "Sb", "Sb", "Sb", "Sb", "Sb", "Ga", "Ga", "Ga", "Ga", "Sb", "Ga", "Ga", "Sb", "Sb", "Sb", "Sb", "Sb", "Ru", "Ga", "Al", "Al", "Al", "Ru", "Ru", "Ru", "Ru", "Ru", "Ru", "Ru", "Al", "Al", "Al", "Ru", "Ru", "Ru", "Ru", "Ru", "Ru", "Ru", "Ru", "Ru", "Ru", "Ru", "Ru", "Ru", "Ru", "Ru", "Ru", "Ru", "Ru", "Ru", "Ru", "Ru", "Ru", "Ru", "Ru", "Ru", "Ru", "Ru", "Ru", "Ru", "Ru", "Ru", "Ru", "Ru", "Ru", "Ru", "Ru", "Ru", "Ru", "Ru", "Ru", "Ru", "Ru", "Ru", "Ru", "Ru", "Ru", "Ru", "Ru", "Ru", "Ru", "Ru", "Ru", "Ru", "Ru", "Ru", "Ru", "Ru", "Ru", "Ru", "Ru"], "cartesian_positions_angstrom": [[-6.633, -3.275, -16.488], [-5.756, -5.922, -16.475], [-2.74, -1.944, -16.448], [-7.518, -0.683, -16.451], [-9.692, -7.197, -16.431], [-1.848, -4.618, -16.447], [-8.812, -9.842, -16.416], [-4.898, -8.516, -16.42], [-4.037, -11.141, -16.404], [-7.948, -12.43, -16.387], [-4.237, -3.951, -15.719], [-8.172, -5.232, -15.713], [-9.055, -2.638, -15.694], [-7.275, -7.871, -15.698], [-5.109, -1.314, -15.674], [-11.212, -9.169, -15.654], [-5.57, -13.091, -15.645], [-6.422, -10.465, -15.651], [-10.341, -11.801, -15.642], [-3.36, -6.58, -15.634], [-6.184, -4.629, -14.279], [-9.186, -8.516, -14.227], [-7.064, -2.004, -14.23], [-2.326, -3.275, -14.196], [-12.319, -12.468, -14.143], [-10.1, -5.87, -14.107], [-5.337, -7.235, -14.128], [-8.364, -11.112, -14.08], [-4.503, -9.786, -14.102], [-3.189, -0.702, -14.041], [-0.752, -1.334, -13.394], [-8.587, -3.921, -13.353], [-4.746, -2.71, -13.333], [-10.761, -10.501, -13.342], [-7.734, -6.465, -13.327], [-2.838, -7.854, -13.252], [-3.795, -5.293, -13.282], [-6.021, -11.793, -13.271], [-5.611, -0.063, -13.228], [-6.908, -9.072, -12.912], [-3.97, -11.165, -11.942], [-7.502, -1.244, -11.867], [-4.742, -8.416, -11.866], [-6.44, -4.399, -11.725], [-9.495, -8.867, -11.678], [-2.009, -3.83, -11.686], [-4.433, -1.26, -11.389], [-10.084, -11.706, -11.247], [-1.89, -0.444, -11.231], [-2.612, -6.527, -11.167], [-6.984, -7.17, -11.02], [-6.593, -10.656, -10.986], [-4.645, -6.647, -9.359], [-9.026, -6.544, -9.355], [-4.334, -10.862, -9.286], [-7.875, -2.092, -9.232], [-8.615, -10.974, -9.154], [-4.986, -2.168, -8.976], [-8.76, -8.67, -7.716], [-8.668, -4.382, -7.783], [-4.337, -8.693, -7.702], [-4.396, -4.473, -7.708], [-4.355, -0.018, -7.587], [0.035, 0.005, -7.742], [-10.896, -8.716, -6.152], [-2.179, -4.358, -6.152], [-6.537, -8.716, -6.152], [-6.537, -4.358, -6.152], [-6.537, 0.0, -6.152], [-2.179, 0.0, -6.152], [-10.896, -10.896, -4.608], [-2.179, -6.537, -4.608], [-6.537, -10.896, -4.608], [-6.537, -6.537, -4.608], [-6.537, -2.179, -4.608], [-2.179, -2.179, -4.608], [-8.716, -10.896, -3.064], [-8.716, -6.537, -3.064], [-4.358, -10.896, -3.064], [-4.358, -6.537, -3.064], [-4.358, -2.179, -3.064], [-8.716, -2.179, -3.064], [-8.716, -8.716, -1.532], [-8.716, -4.358, -1.532], [-4.358, -8.716, -1.532], [-4.358, -4.358, -1.532], [-4.358, 0.0, -1.532], [0.0, 0.0, -1.532], [-10.896, -8.716, 0.0], [-2.179, -4.358, 0.0], [-6.537, -8.716, 0.0], [-6.537, -4.358, 0.0], [-6.537, 0.0, 0.0], [-2.179, 0.0, 0.0], [-10.896, -10.896, 1.544], [-2.179, -6.537, 1.544], [-6.537, -10.896, 1.544], [-6.537, -6.537, 1.544], [-6.537, -2.179, 1.544], [-2.179, -2.179, 1.544], [-8.716, -10.896, 3.088], [-8.716, -6.537, 3.088], [-4.358, -10.896, 3.088], [-4.358, -6.537, 3.088], [-4.358, -2.179, 3.088], [-8.716, -2.179, 3.088], [-8.716, -8.716, 4.62], [-8.716, -4.358, 4.62], [-4.358, -8.716, 4.62], [-4.358, -4.358, 4.62], [-4.358, 0.0, 4.62], [0.0, 0.0, 4.62], [-10.896, -8.716, 6.152], [-2.179, -4.358, 6.152], [-6.537, -8.716, 6.152], [-6.537, -4.358, 6.152], [-6.537, 0.0, 6.152], [-2.179, 0.0, 6.152], [-10.794, -10.884, 7.718], [-2.157, -6.526, 7.752], [-6.562, -10.914, 7.734], [-6.504, -6.552, 7.66], [-6.568, -2.139, 7.723], [-2.26, -2.208, 7.646], [-8.66, -10.508, 9.32], [-4.395, -6.363, 9.244], [-8.87, -2.187, 9.236], [-4.373, -2.301, 9.264], [-4.284, -11.146, 9.242], [-8.612, -6.559, 9.3], [-7.557, -4.31, 10.197], [-8.928, -12.938, 10.18], [-4.374, -8.771, 10.279], [-5.01, -4.332, 11.063], [-11.326, -12.764, 11.424], [-0.94, -1.175, 11.608], [-8.504, -7.732, 11.699], [-11.128, -8.243, 11.946], [-5.47, -9.043, 12.742], [-8.297, -12.609, 12.783], [-7.287, -3.695, 12.888], [-2.395, -5.128, 13.082], [-7.935, -1.169, 13.308], [-3.294, -2.342, 13.362], [-9.335, -10.068, 13.475], [-6.081, -6.336, 13.492], [-4.486, -11.66, 13.503], [-4.821, -4.233, 13.696], [-7.698, -8.179, 13.951], [-1.767, -0.486, 13.935], [-10.709, -12.199, 13.991], [-3.82, -7.137, 14.024], [-6.889, -10.847, 14.08], [-11.752, -9.606, 14.099], [-8.686, -5.905, 14.167], [-5.684, -1.72, 14.196], [-9.553, -2.865, 14.274], [-2.78, -3.712, 15.584], [-6.748, -4.969, 15.583], [-12.762, -12.915, 15.637], [-10.646, -6.292, 15.651], [-9.746, -8.902, 15.664], [-3.676, -1.08, 15.666], [-8.857, -11.533, 15.708], [-5.814, -7.615, 15.722], [-4.955, -10.247, 15.731], [-7.58, -2.38, 15.752], [-4.326, -5.634, 16.3], [-6.454, -12.214, 16.333], [-7.352, -9.564, 16.36], [-3.425, -8.283, 16.362], [-11.264, -10.911, 16.366], [-5.167, -3.103, 16.383], [-8.228, -7.005, 16.433], [-9.104, -4.355, 16.466], [-6.026, -0.377, 16.455], [-1.301, -1.68, 16.446], [-8.007, -1.09, 17.973], [-8.41, -12.834, 17.976], [-4.521, -11.538, 17.964], [-7.125, -3.704, 18.015], [-3.234, -2.385, 17.955], [-10.213, -7.612, 17.97], [-6.262, -6.284, 17.938], [-2.379, -5.02, 17.948], [-9.311, -10.227, 17.937], [-5.389, -8.928, 17.962], [-9.548, -3.058, 18.723], [-5.614, -1.726, 18.73], [-1.68, -0.44, 18.762], [-8.671, -5.648, 18.733], [-4.739, -4.344, 18.746], [-11.71, -9.581, 18.744], [-7.795, -8.252, 18.736], [-3.888, -6.953, 18.734], [-10.846, -12.204, 18.749], [-6.913, -10.876, 18.754], [-7.584, -2.394, 20.328], [-3.651, -1.086, 20.316], [-12.804, -12.848, 20.334], [-6.708, -5.008, 20.34], [-2.775, -3.695, 20.33], [-9.753, -8.915, 20.315], [-5.837, -7.602, 20.329], [-10.634, -6.301, 20.315], [-8.879, -11.544, 20.317], [-4.956, -10.228, 20.334], [-9.108, -4.356, 21.137], [-5.175, -3.045, 21.11], [-1.259, -1.734, 21.116], [-8.226, -6.956, 21.123], [-4.313, -5.641, 21.126], [-11.277, -10.881, 21.078], [-7.351, -9.574, 21.081], [-3.443, -8.262, 21.086], [-6.047, -0.436, 21.097], [-6.477, -12.199, 21.084]]}}], "notes_on_the_results": {"notes": ["the search could add or remove atoms at the chemical potentials given, as if from a reservoir, and the interface energy includes what that gained; had the two crystals been their only source, with pure elements left over or the alloy's proportions shifted, the same cells would give 1.15 J/m², or less if those elements reacted in turn", "along (001) this ordered alloy is a stack of pure planes, and the search tried only three of each face's four endings, so which parent compound's layer meets the contact, and a surplus of up to a plane, may come from that limit or from only a slight preference"]}, "run_times": ["structure search with the learned potential PET-MAD, 3 runs (211 to 249 atoms): 780 to 1,279 s each on 16 vCPUs (AMD EPYC, Intel Xeon).", "r²SCAN relaxation in our DFT code, 2 runs (211 to 217 atoms): 158 to 955 s each on 60 vCPUs (AMD EPYC, Intel Xeon).", "r²SCAN single point in our DFT code (211 atoms): 1,282 s on 60 vCPUs (AMD EPYC).", "r²SCAN single point in our DFT code (217 atoms): 265 s on 60 vCPUs (AMD EPYC)."]}